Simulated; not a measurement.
{"material": "TiRh₃ on InP(001)", "family": "metallic compounds on III–V and II–VI semiconductors", "design": {"semiconductor": "InP", "face": "(001)", "contact": "TiRh3"}, "name": "TiRh₃ on InP(001)", "semiconductor": "InP", "semiconductor_face": "(001)", "contact": "TiRh3", "contact_structure": "relaxed from COD 1537861", "contact_space_group": "Pm-3m", "spin": "none, so any magnetic order is left out", "terminating_element": null, "segregated_element": null, "method": "Periodic cells of alternating semiconductor and contact, each with two interfaces and its own orientation of the contact, which takes the strain. The learned potential PET-MAD chose each cell's endings and arrangement. Our DFT code then relaxed all but the semiconductor's middle in r²SCAN (PAW, 480 eV). A barrier joins r²SCAN's Fermi level to the bulk's HSE06 band edges through the electrostatic potential in that middle, with spin–orbit coupling in the valence edge. It and the interface energy are means of the cell's two interfaces. The interface energy is against the bulk semiconductor and the strained contact, whose strain energy is the learned potential's, at the chemical potentials given, which are in the middle of any range that is left free, and against the pure element for any added atoms. That with no reservoir has each cell at the potentials that favour it least, of those that the two crystals allow. A relaxation has settled once its forces are under 0.12 eV/Å and the next step promises under 0.03 eV, or once they are under 0.35 eV/Å and two steps have gained under 0.03 eV.", "check_against_measurements": {"summary": "This method failed its comparison with measurements on such contacts. Against 47 published barriers of cleanly laid contacts on III–V crystals, nearly all pure metals and two on an antimony-covered face, it was 0.30 eV off (root mean square), and 0.19 eV too low on average. The difference between two contacts on one crystal was 0.22 eV off, which is worse than the 0.17 eV of predicting none, though the difference between two semiconductors under one metal did beat that. These compounds, the ordered alloys and interface energies are unchecked. So these values are this method's, and aren't known to be a real contact's.", "properties": {}}, "notes": ["every interface is clean and at 0 K; the search lets the outer 3 to 4 Å of each crystal mix, which for a reactive metal can take up most or all of the contact, as that may be only 11 Å thick", "the search is short and can miss the lowest arrangement, and the barriers have no image lowering or band bending", "the k-mesh is shifted to leave out the zone's centre, so states at a band's very edge aren't sampled; a negative barrier means that the Fermi level lies in the band, and its size is rough", "VASP supplied the band edges' small steps from the k-mesh to the true extrema, and the spin–orbit shift"], "caution": "Some of these results are doubtful; see the notes after them.", "electron_barrier_eV": 0.52, "hole_barrier_eV": 0.81, "hse06_band_gap_eV": 1.34, "interface_energy_J_per_m2": -0.22, "interface_energy_with_no_reservoir_J_per_m2": 0.36, "values_are": "means over the cells", "cells_without_a_result": 0, "barrier_standard_error_eV": 0.14, "barrier_standard_error_is": "from the 0.14 eV by which such a contact's cells usually scatter", "chemical_potentials_against_the_elements_eV": {"In": -0.38, "P": -0.38, "Ti": -1.35, "Rh": -0.45}, "cells": [{"contact_face": "(100)", "contact_strains_percent": [-2.3, -2.3], "area_angstrom2": 69.7, "formula": "In32P37Rh52Ti15", "electron_barrier_eV": 0.52, "hole_barrier_eV": 0.81, "interface_energy_J_per_m2": -0.22, "rough_electron_barriers_at_the_semiconductors_upper_and_lower_faces_from_the_field_in_its_middle_eV": [0.45, 0.6], "k_mesh": [4, 4, 1], "largest_force_eV_per_angstrom": 0.042, "relaxation_settled": true, "thickest_mixed_layer_angstrom": 2.4, "contact_atoms": 67, "contact_atoms_over_3.6_angstrom_from_the_semiconductors": 31, "structure_from_the_learned_potential": {"lattice_angstrom": [[8.349, 0.0, 0.0], [0.0, 8.349, 0.0], [2.153, 2.912, 37.694]], "species": ["Ti", "Ti", "Ti", "Ti", "Rh", "Rh", "Rh", "Rh", "Ti", "Rh", "P", "P", "Rh", "Rh", "Rh", "Rh", "Rh", "Rh", "Rh", "Rh", "P", "P", "In", "In", "In", "In", "P", "P", "P", "P", "In", "In", "In", "In", "P", "P", "P", "P", "In", "In", "In", "In", "P", "P", "P", "P", "In", "In", "In", "In", "P", "P", "P", "P", "In", "In", "In", "In", "P", "P", "P", "P", "In", "In", "In", "In", "P", "P", "P", "P", "In", "In", "In", "In", "P", "P", "P", "P", "In", "In", "In", "In", "Rh", "P", "Rh", "P", "Rh", "P", "Rh", "Rh", "Rh", "Rh", "Rh", "Rh", "P", "P", "Rh", "Rh", "Rh", "Ti", "Ti", "Rh", "Ti", "Rh", "Ti", "Ti", "Rh", "Rh", "Rh", "Rh", "Rh", "Rh", "Rh", "Rh", "Rh", "Rh", "Ti", "Ti", "Ti", "Ti", "Ti", "Rh", "Rh", "Rh", "Rh", "Rh", "Rh", "Rh", "Rh", "Rh", "Rh", "Rh", "Rh", "Rh", "Rh", "Rh"], "cartesian_positions_angstrom": [[6.472, 0.62, -14.992], [7.982, 5.671, -14.96], [1.462, 2.155, -14.947], [2.96, 7.185, -14.894], [2.18, 4.719, -14.88], [3.932, 1.371, -14.868], [5.467, 6.457, -14.82], [7.328, 3.073, -14.806], [4.738, 3.915, -14.805], [0.526, 8.124, -14.641], [0.561, 3.949, -13.125], [4.739, 8.188, -13.115], [5.584, 1.968, -12.816], [2.724, 3.117, -12.785], [6.738, 4.75, -12.772], [2.564, 0.423, -12.741], [1.286, 6.072, -12.755], [6.86, 7.411, -12.732], [8.267, 1.809, -12.489], [4.042, 6.045, -12.472], [0.53, 8.05, -12.141], [4.702, 3.906, -12.089], [1.854, 2.058, -10.435], [6.011, 6.259, -10.415], [6.627, 2.093, -10.338], [2.442, 6.239, -10.323], [6.236, 8.345, -8.869], [6.29, 4.194, -8.866], [2.068, 4.137, -8.875], [2.1, 0.004, -8.864], [4.175, 4.138, -7.415], [4.169, 8.374, -7.365], [0.008, 4.202, -7.364], [-0.006, 8.321, -7.406], [4.174, 6.246, -5.926], [4.178, 2.094, -5.886], [0.003, 6.272, -5.885], [-0.002, 2.077, -5.921], [6.262, 2.087, -4.428], [6.262, 6.262, -4.428], [2.087, 2.087, -4.428], [2.087, 6.262, -4.428], [6.262, 4.174, -2.952], [6.262, 0.0, -2.952], [2.087, 4.174, -2.952], [2.087, 0.0, -2.952], [0.0, 8.349, -1.476], [0.0, 4.174, -1.476], [4.174, 8.349, -1.476], [4.174, 4.174, -1.476], [0.0, 2.087, 0.0], [0.0, 6.262, 0.0], [4.174, 2.087, 0.0], [4.174, 6.262, 0.0], [2.087, 6.262, 1.476], [2.087, 2.087, 1.476], [6.262, 6.262, 1.476], [6.262, 2.087, 1.476], [2.087, 0.0, 2.952], [2.087, 4.174, 2.952], [6.262, 0.0, 2.952], [6.262, 4.174, 2.952], [4.174, 4.174, 4.428], [4.174, 8.349, 4.428], [0.0, 4.174, 4.428], [0.0, 0.0, 4.428], [4.26, 6.264, 5.908], [4.147, 2.08, 5.925], [-0.011, 6.266, 5.881], [-0.025, 2.083, 5.915], [6.237, 2.119, 7.407], [6.325, 6.256, 7.464], [2.05, 2.085, 7.415], [2.117, 6.21, 7.257], [2.018, 4.197, 8.826], [2.075, 8.257, 8.782], [6.297, 4.16, 8.944], [6.254, 0.1, 9.027], [0.113, 7.289, 10.075], [4.127, 4.566, 10.26], [4.075, 7.924, 10.334], [0.078, 4.107, 10.577], [7.339, 1.356, 10.852], [2.788, 2.564, 11.665], [4.14, 6.204, 12.35], [5.752, 1.687, 12.374], [8.3, 6.229, 12.485], [8.18, 0.13, 12.642], [3.58, 0.679, 12.814], [7.259, 3.343, 12.877], [4.507, 3.477, 12.918], [1.954, 4.42, 12.977], [1.108, 1.852, 12.969], [6.064, 7.874, 13.004], [6.144, 5.358, 13.027], [2.183, 6.831, 13.19], [7.656, 0.998, 14.883], [2.782, 2.633, 14.911], [4.28, 7.563, 14.988], [0.302, 3.517, 15.016], [3.539, 5.097, 15.047], [1.065, 6.061, 15.05], [5.197, 1.76, 15.049], [6.064, 4.354, 15.079], [1.845, 0.256, 15.082], [6.91, 6.816, 15.171], [1.029, 1.839, 16.915], [6.022, 0.14, 16.938], [2.697, 6.831, 17.002], [7.732, 5.145, 17.0], [4.382, 3.463, 16.958], [1.897, 4.323, 16.954], [6.886, 2.632, 16.966], [3.534, 0.974, 16.927], [0.19, 7.691, 16.964], [5.198, 5.982, 16.992], [0.19, 3.49, 18.942], [5.22, 1.808, 18.924], [1.861, 0.14, 18.934], [6.871, 6.822, 18.916], [3.546, 5.161, 18.935], [2.7, 2.636, 18.916], [7.714, 0.979, 18.93], [4.367, 7.677, 18.938], [1.034, 5.994, 18.94], [6.041, 4.303, 18.938], [1.03, 1.825, 20.898], [6.032, 0.136, 20.896], [2.704, 6.826, 20.88], [7.727, 5.173, 20.906], [4.371, 3.464, 20.9], [1.889, 4.317, 20.888], [6.874, 2.644, 20.884], [3.518, 0.993, 20.907], [0.18, 7.663, 20.922], [5.226, 5.98, 20.89]]}, "structure_relaxed_in_r2scan": {"lattice_angstrom": [[8.349, 0.0, 0.0], [0.0, 8.349, 0.0], [2.166, 2.921, 37.71]], "species": ["Ti", "Ti", "Ti", "Ti", "Rh", "Rh", "Rh", "Rh", "Ti", "Rh", "P", "P", "Rh", "Rh", "Rh", "Rh", "Rh", "Rh", "Rh", "Rh", "P", "P", "In", "In", "In", "In", "P", "P", "P", "P", "In", "In", "In", "In", "P", "P", "P", "P", "In", "In", "In", "In", "P", "P", "P", "P", "In", "In", "In", "In", "P", "P", "P", "P", "In", "In", "In", "In", "P", "P", "P", "P", "In", "In", "In", "In", "P", "P", "P", "P", "In", "In", "In", "In", "P", "P", "P", "P", "In", "In", "In", "In", "Rh", "P", "Rh", "P", "Rh", "P", "Rh", "Rh", "Rh", "Rh", "Rh", "Rh", "P", "P", "Rh", "Rh", "Rh", "Ti", "Ti", "Rh", "Ti", "Rh", "Ti", "Ti", "Rh", "Rh", "Rh", "Rh", "Rh", "Rh", "Rh", "Rh", "Rh", "Rh", "Ti", "Ti", "Ti", "Ti", "Ti", "Rh", "Rh", "Rh", "Rh", "Rh", "Rh", "Rh", "Rh", "Rh", "Rh", "Rh", "Rh", "Rh", "Rh", "Rh"], "cartesian_positions_angstrom": [[6.447, 0.6, -15.042], [7.969, 5.637, -15.014], [1.447, 2.148, -14.999], [2.963, 7.161, -14.944], [2.155, 4.711, -14.888], [3.92, 1.356, -14.879], [5.464, 6.43, -14.84], [7.296, 3.046, -14.817], [4.717, 3.89, -14.886], [0.511, 8.099, -14.67], [0.551, 3.952, -13.167], [4.714, 8.192, -13.185], [5.571, 1.98, -12.807], [2.73, 3.098, -12.803], [6.702, 4.75, -12.8], [2.527, 0.398, -12.752], [1.277, 6.088, -12.764], [6.837, 7.414, -12.77], [8.29, 1.832, -12.465], [4.059, 6.053, -12.444], [0.483, 8.05, -12.168], [4.679, 3.917, -12.157], [1.845, 2.081, -10.432], [6.032, 6.259, -10.423], [6.621, 2.092, -10.336], [2.433, 6.275, -10.323], [6.24, 8.337, -8.878], [6.305, 4.198, -8.864], [2.073, 4.157, -8.881], [2.115, 0.027, -8.858], [4.181, 4.146, -7.414], [4.18, 8.372, -7.358], [0.016, 4.202, -7.36], [-0.0, 8.325, -7.404], [4.174, 6.247, -5.922], [4.179, 2.1, -5.89], [0.005, 6.275, -5.888], [-0.003, 2.079, -5.919], [6.262, 2.087, -4.428], [6.262, 6.262, -4.428], [2.087, 2.087, -4.428], [2.087, 6.262, -4.428], [6.262, 4.174, -2.952], [6.262, 0.0, -2.952], [2.087, 4.174, -2.952], [2.087, 0.0, -2.952], [0.0, 8.349, -1.476], [0.0, 4.174, -1.476], [4.174, 8.349, -1.476], [4.174, 4.174, -1.476], [0.0, 2.087, 0.0], [0.0, 6.262, 0.0], [4.174, 2.087, 0.0], [4.174, 6.262, 0.0], [2.087, 6.262, 1.476], [2.087, 2.087, 1.476], [6.262, 6.262, 1.476], [6.262, 2.087, 1.476], [2.087, 0.0, 2.952], [2.087, 4.174, 2.952], [6.262, 0.0, 2.952], [6.262, 4.174, 2.952], [4.174, 4.174, 4.428], [4.174, 8.349, 4.428], [0.0, 4.174, 4.428], [0.0, 0.0, 4.428], [4.251, 6.27, 5.911], [4.143, 2.081, 5.923], [-0.031, 6.273, 5.881], [-0.029, 2.085, 5.913], [6.232, 2.128, 7.402], [6.309, 6.295, 7.474], [2.046, 2.098, 7.408], [2.101, 6.238, 7.254], [1.99, 4.218, 8.812], [2.079, 8.276, 8.802], [6.273, 4.183, 8.93], [6.289, 0.134, 9.052], [0.128, 7.269, 10.103], [4.093, 4.599, 10.254], [4.1, 7.982, 10.356], [0.041, 4.104, 10.561], [7.433, 1.338, 10.91], [2.778, 2.574, 11.619], [4.09, 6.251, 12.354], [5.807, 1.691, 12.383], [8.252, 6.154, 12.508], [8.239, 0.069, 12.737], [3.704, 0.808, 12.85], [7.264, 3.327, 12.918], [4.496, 3.5, 12.941], [1.96, 4.379, 12.996], [1.155, 1.805, 12.992], [6.103, 7.845, 12.994], [6.094, 5.331, 13.078], [2.151, 6.718, 13.269], [7.658, 0.992, 14.88], [2.756, 2.646, 14.938], [4.288, 7.567, 14.978], [0.278, 3.472, 15.068], [3.564, 5.111, 15.096], [1.028, 6.004, 15.082], [5.188, 1.77, 15.11], [6.07, 4.33, 15.112], [1.869, 0.215, 15.107], [6.881, 6.809, 15.212], [1.022, 1.816, 16.916], [6.026, 0.137, 16.946], [2.695, 6.817, 17.008], [7.72, 5.135, 17.022], [4.376, 3.457, 16.982], [1.892, 4.31, 16.969], [6.882, 2.619, 16.989], [3.533, 0.961, 16.948], [0.187, 7.676, 16.952], [5.194, 5.973, 17.009], [0.19, 3.469, 18.943], [5.22, 1.8, 18.946], [1.862, 0.128, 18.94], [6.864, 6.81, 18.925], [3.53, 5.15, 18.947], [2.703, 2.622, 18.91], [7.712, 0.961, 18.937], [4.365, 7.662, 18.937], [1.028, 5.99, 18.942], [6.033, 4.297, 18.952], [1.032, 1.816, 20.894], [6.023, 0.12, 20.889], [2.698, 6.806, 20.884], [7.72, 5.158, 20.9], [4.36, 3.443, 20.912], [1.887, 4.309, 20.874], [6.873, 2.63, 20.876], [3.511, 0.973, 20.894], [0.182, 7.655, 20.926], [5.215, 5.966, 20.897]]}}], "notes_on_the_results": {"notes": ["in cell 1 the two interfaces together are rich in the semiconductor's anions, as the search could choose among a face's endings and add atoms; a real contact with fewer to draw on could have another barrier", "in its cell the two crystals have mixed, so the interface isn't abrupt: the barrier there is that of the mixed layer found, and not of the contact's own crystal and face, and the interface energy includes the heat of that reaction, as far as this thin cell and short search let it go", "the search could add or remove atoms at the chemical potentials given, as if from a reservoir, and the interface energy includes what that gained; had the two crystals been their only source, with pure elements left over, the same cells would give 0.36 J/m², or less if those elements reacted in turn"]}, "run_times": ["structure search with the learned potential PET-MAD (136 atoms): 966 s on 16 vCPUs (AMD EPYC).", "r²SCAN relaxation in our DFT code (136 atoms): 171 s on 16 vCPUs (AMD EPYC).", "r²SCAN single point in our DFT code (136 atoms): 612 s on 16 vCPUs (AMD EPYC)."]}